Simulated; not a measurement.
{"formula": "Co2ZnGa2", "space_group": "P4/mbm", "property": "relaxed structure and formation energy", "method": {"name": "r²SCAN", "program": "dft", "known_error": "On magnetic metals in our tests, it missed measured formation enthalpies by 0.08 eV per atom and volumes by 2% on average. Its competing phases and elements may have used any of our builds. Put on one zero, their energies agreed within 0.13 meV per atom in nine of ten, but about one magnetic run in fifty ended in another state."}, "notes": ["A learned potential took the relaxation's first steps, and DFT finished it. No distortion of lower symmetry was looked for, except any that an order of spins or orbitals brings, so the crystal may be unstable against one.", "The hull is built from a list of measured and predicted phases of these elements, in the same method. Most of those were relaxed by a learned potential and then loosely by DFT, which in a few left the potential's cell as it was.", "In our tests the cohesive energies of 22 transition metals missed by 0.4 eV per atom on average, and a compound carries its elements' errors in proportion.", "The states at the Fermi level are averaged over about 0.1 eV.", "The formation energy is relative to ferromagnetic fcc Co (lower in r²SCAN than its usual form), hcp Zn and α-Ga.", "Our list of phases has no other structure of this formula, so none was compared.", "r²SCAN puts the magnetic metals Cr, Fe and Co too low in energy beside many of their compounds, so one that has been made can seem unstable, most of all where that element is among its competing phases. In our tests, the formation energies of CoSb, Co₂P, Zr₂Co, HfCo₂, FeGe, FeSi and Cr₃Si lay about 0.1 to 0.2 eV per atom above measured ones, but those of Pt's alloys with Cr or Fe (CrPt₃, FePt, FePt₃ and Fe₃Pt) lay about as far below.", "r²SCAN can give a metal moments that are too large, or that the real one lacks, and can choose the wrong order."], "values": {"formation_energy_eV_per_atom": -0.07, "energy_above_hull_meV_per_atom": 93, "cohesive_energy_eV_per_atom": 3.39, "band_gap_eV": 0.0, "states_at_fermi_level_per_eV_per_atom": 0.25, "unenhanced_sommerfeld_coefficient_mJ_per_K2_per_mol_of_atoms": 0.58, "density_g_per_cm3": 8.3, "volume_Å3_per_atom": 12.91, "magnetic_order": "ferromagnetic", "kind_of_order_is_decided_in_this_method": true, "net_moment_μB_per_formula_unit": 1.75, "dimensions_of_bonding": 3, "is_polar": false, "nearest_neighbours_Å": {"Co–Ga": 2.41, "Co–Zn": 2.47}, "neighbours": {"Co": "6 Ga (2 at 2.41 and 4 at 2.47 Å), 2 Zn at 2.47 Å and 1 Co at 2.72 Å", "Zn": "4 Co at 2.47 Å, 8 Ga at 2.91 Å and 2 Zn at 3.08 Å", "Ga": "6 Co (2 at 2.41 and 4 at 2.47 Å), 1 Ga at 2.74 Å and 4 Zn at 2.91 Å"}, "lowest_mixture_of_other_formulas": [{"formula": "CoZnGa", "space_group": "Pmmm", "share_of_atoms": 0.6, "formation_energy_eV_per_atom": -0.145, "structure_is_from": "Alexandria"}, {"formula": "CoGa", "space_group": "Pm-3m", "share_of_atoms": 0.4, "formation_energy_eV_per_atom": -0.189, "structure_is_from": "the Materials Project"}], "energy_above_that_mixture_meV_per_atom": 93}, "structure": {"cell": {"a": 6.471, "c": 3.083}, "sites": [["Co", "4g", 0.1484, 0.6484, 0], ["Zn", "2a", 0, 0, 0], ["Ga", "4h", 0.3503, 0.8503, 0.5]], "relaxed_in": "r²SCAN", "before_relaxation": {"source": "a calculated one from the Alexandria database", "space_group": "P4/mbm", "cell": {"a": 6.771, "c": 2.86}, "sites": [["Co", "4g", 0.1447, 0.6447, 0], ["Zn", "2a", 0, 0, 0], ["Ga", "4h", 0.3468, 0.8468, 0.5]]}}, "notes_on_the_results": {"notes": ["Its electrons could fill whole bands, but these overlap the next by at least 1.52 eV."]}, "run_times": {"relaxation_and_ground_state": ["The learned potential PET-OMat, first guess at the structure, which DFT may not use (10 atoms): 11 s on 4 vCPUs (AMD EPYC).", "r²SCAN single point, 13 runs (10 atoms): from 8 s (72 k-points, spin-polarised) to 52 s (350 k-points, spin-polarised, light settings) on 4 vCPUs, summing to 4.8 min.", "r²SCAN single point, 11 runs (spin-polarised): from 9 s (20 atoms, 200 k-points, light settings) to 26 s (20 atoms, 352 k-points) on 16 vCPUs, summing to 2.5 min.", "r²SCAN relaxation, 6 runs: from 15 s (10 atoms, 288 k-points, spin-polarised, 7 steps) to 54 s (20 atoms, 150 k-points, spin-polarised, 10 steps) on 16 vCPUs, summing to 3.0 min.", "r²SCAN relaxation, 2 runs (10 atoms): 13 s (288 k-points, 4 steps) and 24 s (300 k-points, 8 steps) on 4 vCPUs (Intel Xeon).", "r²SCAN single point with band energies (10 atoms, 704 k-points, bands at 178 k-points, spin-polarised): 20 s on 16 vCPUs (Intel Xeon).", "Together these used 1.9 vCPU-hours."]}}